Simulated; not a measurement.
{"formula": "Ti2VO4", "space_group": "Fdd2", "property": "effective masses", "method": {"name": "r²SCAN+U without spin–orbit coupling or phonons, as the bare bands' conductivity masses, averaged over each edge's carriers at 300 K", "program": "The DFT code and BoltzTraP2 26.3.1"}, "notes": ["A carrier's mass is the harmonic mean over directions.", "The distance to the next band is the least at one k-point, among the states within 0.1 eV of the edge.", "A density-of-states mass is that of one band with both spins which would hold as many carriers.", "The moments are held in their order, which a real crystal may have lost at 300 K. Another order, even of nearly the same energy, can halve or double a heavy mass.", "These masses can depend strongly on the U, and with the same U two codes differed by a quarter in one of our tests. Real carriers in such a crystal may hop as small polarons, which are left out.", "Coordinates of k are in the reciprocal axes of the conventional cell.", "The remaining notes are on the crystal's structure and ground state.", "In our tests on oxides, the gap in r²SCAN with a U missed measured ones by 0.5 eV on average, and was about as often too wide as too narrow.", "r²SCAN+U can choose the wrong magnetic order, or give one to a crystal that really has none."], "caution": "Some of these results are doubtful; see the notes after them.", "structure": {"cell": {"a": 9.823, "b": 9.999, "c": 6.056}, "sites": [["Ti", "16b", 0.027, 0.2547, 0], ["V", "8a", 0, 0, 0.2346], ["O", "16b", 0.1025, 0.3315, 0.2665], ["O", "16b", 0.1226, 0.3312, 0.7272]], "relaxed_in": "r²SCAN+U (U = 1.4 eV on Ti and 1 eV on V)", "starting_structure": "a calculated one from the Alexandria database"}, "values": {"electron_mass_mₑ": 2.1, "electron_masses_by_direction_mₑ": {"along c": 1.1, "along a": 2.9, "along b": 4.4}, "electron_density_of_states_mass_mₑ": 2.1, "effective_density_of_conduction_states_at_300_K_per_cm3": 7.9e+19, "conduction_bottom_at": "near k = (0, 0.34, 0)", "distance_to_the_next_conduction_band_of_its_spin_eV": 0.16, "distance_to_the_conduction_bottom_of_the_other_spin_eV": 0.55, "hole_mass_mₑ": 3.9, "hole_masses_by_direction_mₑ": {"along b": 2.5, "along a": 4.4, "along c": 7.1}, "hole_density_of_states_mass_mₑ": 4.0, "effective_density_of_valence_states_at_300_K_per_cm3": 2e+20, "valence_top_at": "near k = (0, 0.92, 0)", "distance_to_the_next_valence_band_of_its_spin_eV": 0.0, "distance_to_the_valence_top_of_the_other_spin_eV": 0.1}, "ground_state": {"method": "r²SCAN+U", "program": "dft", "energy_above_hull_meV_per_atom": 49, "magnetic_order": "ferrimagnetic"}, "notes_on_the_results": {"notes": ["HSE06 puts the conduction bottom at Γ, so the electrons' masses may differ from these.", "HSE06 puts the valence top near k = (0, 0, 0.8), so the holes' masses may differ from these.", "The gap of these bands, 0.62 eV, is well under HSE06's, 1.46, but HSE06 can overstate the gaps of such compounds, so either may be the nearer.", "The remaining notes are on the crystal's structure and ground state.", "The lowest calculated mixture of competing phases rests on the fitted energy of V, with which that metal's compounds are usually off by 0.1 eV for each of its atoms, and seldom by over 0.3. Alloys and other metal-rich compounds of V are left out in r²SCAN+U, and one of them might lower the mixture."], "on_the_method": {"known_error": "We have no test on magnets or on bands as narrow as its holes', whose masses depend strongly on the functional and the U, and whose real carriers often hop as small polarons."}}, "run_times": {"this_property": ["r²SCAN+U single point with band energies, 6 runs (14 atoms, 256 k-points, spin-polarised): from 13 s (bands at 2 k-points) to 60 s (bands at 247 k-points) on 16 vCPUs, summing to 3.3 min.", "BoltzTraP2, band interpolation and Boltzmann transport (14 atoms, 9 bands, 552 irreducible k-points): 11 s on 4 vCPUs (Intel Xeon).", "Together these used 53 vCPU-minutes."]}}